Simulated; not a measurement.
{"formula": "Fe2O3", "space_group": "Cmcm", "property": "electric field gradients and quadrupole couplings", "method": {"name": "r²SCAN+U (U = 2.5 eV on Fe)", "program": "dft", "known_error": "In our tests on 74 crystals, none a known magnet or with a U, 83 quadrupole couplings lay typically 10% from the measured ones, but small ones can be far off, and in four salts with nearly degenerate d orbitals Fe's Mössbauer splittings were mostly 1.6 to 3 times too large."}, "notes": ["The gradients are for atoms at rest. Vzz is the tensor's principal value of largest size. A coupling is the size of eQVzz/h, for the isotope's tabulated quadrupole moment Q (Stone, IAEA, INDC(NDS)-0833, 2021). A site's number counts its element's sites in the structure's order.", "The gradients are those of the magnetic state, whose order, uneven filling of the orbitals or slight distortion can give a site a gradient or an asymmetry that the structure's symmetry forbids. Where it makes a site's atoms differ, the largest is given. An NQR line leaves out the hyperfine field of that order, which would split it.", "The remaining notes are on the crystal's structure and ground state.", "In our tests on oxides, the gap in r²SCAN with a U missed measured ones by 0.5 eV on average, and was about as often too wide as too narrow.", "r²SCAN+U can choose the wrong magnetic order, or give one to a crystal that really has none."], "caution": "Some of these results are doubtful; see the notes after them.", "values": {"sites": {"Fe1": {"Vzz_1e21_V_per_m2": 1.84, "asymmetry": 0.23}, "Fe2": {"Vzz_1e21_V_per_m2": 6.22, "asymmetry": 0.68}, "O1": {"Vzz_1e21_V_per_m2": -1.75, "asymmetry": 0.97, "isotope": "17O", "quadrupole_coupling_size_MHz": 1.08, "highest_NQR_line_MHz": 0.288}, "O2": {"Vzz_1e21_V_per_m2": -6.48, "asymmetry": 0.07, "Vzz_axis": "at 81° to its shortest bond (to Fe)", "isotope": "17O", "quadrupole_coupling_size_MHz": 4.01, "highest_NQR_line_MHz": 1.2}}}, "structure": {"cell": {"a": 2.816, "b": 9.438, "c": 7.19}, "sites": [["Fe", "4a", 0, 0, 0], ["Fe", "4c", 0, 0.2461, 0.25], ["O", "4c", 0, 0.8963, 0.25], ["O", "8f", 0, 0.3616, 0.5761]], "relaxed_in": "r²SCAN+U (U = 2.5 eV on Fe)", "starting_structure": "a calculated one from the Materials Project"}, "ground_state": {"method": "r²SCAN+U", "program": "dft", "energy_above_hull_meV_per_atom": 176, "magnetic_order": "ferrimagnetic"}, "notes_on_the_results": {"notes": ["By Löwdin's projections, O1's p orbital along the axis of Vzz holds 1.75 electrons, and the two across it 1.72 each on average; O2's p orbital along the axis of Vzz holds 1.81 electrons, and the two across it 1.69 each on average. These counts move charge from anions to cations, so they compare only between sites with like neighbours, and to about 0.03 electron. In our tests an imbalance of under 0.2 electron followed the gradient poorly.", "Where the asymmetry is near 1, Vzz's sign and axis say little.", "The remaining notes are on the crystal's structure and ground state.", "The crystal lies 176 meV per atom above another structure of this formula, a measured one (COD 2101167) in space group R-3c.", "Its opposed Fe moments are equal, as in an antiferromagnet, and it counts as ferrimagnetic only because no symmetry relates their sites."]}, "run_times": {"this_property": ["r²SCAN+U single point with electric field gradients (10 atoms, 432 k-points, spin-polarised): 21 s on 4 vCPUs (AMD EPYC).", "r²SCAN+U single point (10 atoms, 432 k-points, spin-polarised): 37 s on 4 vCPUs (AMD EPYC).", "Together these used 3.9 vCPU-minutes."]}}